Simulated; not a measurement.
{"formula": "Zn2GaSbO6", "space_group": "R3", "property": "electric field gradients and quadrupole couplings", "method": {"name": "r²SCAN", "program": "dft", "known_error": "In our tests on 74 crystals, 83 quadrupole couplings of various elements lay typically 10% from the measured ones, and within 25% four times in five, though small ones can be far off."}, "notes": ["The gradients are for atoms at rest. Vzz is the tensor's principal value of largest size. A coupling is the size of eQVzz/h, for the isotope's tabulated quadrupole moment Q (Stone, IAEA, INDC(NDS)-0833, 2021). A site's number counts its element's sites in the structure's order.", "Spin–orbit coupling is left out, which can move the gradients at and beside Sb. In our tests it moved some heavy elements' by next to nothing, and Bi's in Bi₂Se₃ by over half.", "The remaining notes are on the crystal's structure and ground state.", "The gap of an oxide of Zn, Cd, In or tetravalent Sn in r²SCAN is often half the real one."], "caution": "Some of these results are doubtful; see the notes after them.", "structure": {"cell": {"a": 5.153, "c": 13.606}, "sites": [["Zn", "3a", 0, 0, 0], ["Zn", "3a", 0, 0, 0.4988], ["Ga", "3a", 0, 0, 0.2207], ["Sb", "3a", 0, 0, 0.7173], ["O", "9b", 0.0441, 0.3502, 0.7903], ["O", "9b", 0.0438, 0.6926, 0.2902]], "relaxed_in": "r²SCAN", "starting_structure": "a calculated one from the Alexandria database"}, "values": {"sites": {"Zn1": {"Vzz_1e21_V_per_m2": 6.19, "asymmetry": 0.0, "isotope": "67Zn", "quadrupole_coupling_size_MHz": 18.2, "highest_NQR_line_MHz": 5.47}, "Zn2": {"Vzz_1e21_V_per_m2": 6.09, "asymmetry": 0.0, "isotope": "67Zn", "quadrupole_coupling_size_MHz": 18.0, "highest_NQR_line_MHz": 5.39}, "Ga": {"Vzz_1e21_V_per_m2": 0.78, "asymmetry": 0.0, "isotope": "69Ga", "quadrupole_coupling_size_MHz": 3.24, "highest_NQR_line_MHz": 1.62}, "Sb": {"Vzz_1e21_V_per_m2": 0.49, "asymmetry": 0.0, "Vzz_axis": "along c", "isotope": "121Sb", "quadrupole_coupling_size_MHz": 6.39, "highest_NQR_line_MHz": 1.92}, "O1": {"Vzz_1e21_V_per_m2": 8.63, "asymmetry": 0.68, "isotope": "17O", "quadrupole_coupling_size_MHz": 5.34, "highest_NQR_line_MHz": 1.49}, "O2": {"Vzz_1e21_V_per_m2": 7.55, "asymmetry": 0.88, "isotope": "17O", "quadrupole_coupling_size_MHz": 4.68, "highest_NQR_line_MHz": 1.26}}}, "ground_state": {"method": "r²SCAN", "program": "dft", "energy_above_hull_meV_per_atom": 42, "magnetic_order": "none"}, "notes_on_the_results": {"notes": ["By Löwdin's projections, Sb's p orbital along the axis of Vzz holds 0.61 electrons, and the two across it 0.60 each on average. These counts move charge from anions to cations, so they compare only between sites with like neighbours, and to about 0.03 electron. In our tests an imbalance of under 0.2 electron followed the gradient poorly.", "Where the asymmetry is near 1, Vzz's sign and axis say little."]}, "run_times": {"this_property": ["r²SCAN single point with electric field gradients (10 atoms, 7×7×7 k-mesh): 16 s on 4 vCPUs (AMD EPYC).", "r²SCAN single point (10 atoms, 7×7×7 k-mesh): 17 s on 4 vCPUs (AMD EPYC).", "Together these used 2.2 vCPU-minutes."]}}